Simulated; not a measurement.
{"formula": "LiSrGaN2", "space_group": "C2/m", "property": "band gap under pressure", "method": {"name": "r²SCAN, from cells of slightly less and more volume with the shape and atoms relaxed, at 0 K", "program": "dft", "known_error": "In our tests of r²SCAN on nine mostly stiff crystals without moments, the gap's dE/d ln V was on average 1.0 eV from the measured one and its dE/dP 7 meV per GPa, though a soft crystal's error per GPa can be many times that."}, "notes": ["The remaining notes are on the crystal's structure and ground state.", "The gap in r²SCAN is typically 20 to 30% too narrow, by our tests."], "structure": {"cell": {"a": 6.071, "b": 10.126, "c": 12.654, "beta": 91.32}, "sites": [["Li", "4i", 0.0936, 0, 0.4177], ["Li", "8j", 0.1299, 0.1829, 0.1818], ["Sr", "4g", 0, 0.3193, 0], ["Sr", "4h", 0, 0.3338, 0.5], ["Sr", "4i", 0.4469, 0, 0.243], ["Ga", "4i", 0.1081, 0, 0.9115], ["Ga", "8j", 0.1515, 0.1626, 0.6879], ["N", "4i", 0.2181, 0, 0.066], ["N", "4i", 0.2486, 0, 0.6096], ["N", "8j", 0.1733, 0.178, 0.3502], ["N", "8j", 0.2027, 0.1593, 0.8429]], "relaxed_in": "r²SCAN", "starting_structure": "a measured one from the Crystallography Open Database"}, "values": {"gap_slope_with_pressure_meV_per_GPa": 63.0, "gap_slope_with_log_volume_eV": -5.95, "least_direct_gap_slope_with_log_volume_eV": -5.95, "hydrostatic_bulk_modulus_GPa": 94.5}, "ground_state": {"method": "r²SCAN", "program": "dft", "energy_above_hull_meV_per_atom": 0, "band_gap_eV": 2.52, "magnetic_order": "none"}, "notes_on_the_results": {"notes": ["With 2% less and more volume (steps of 0.02 in ln V), and the shape and atoms relaxed, the pressure changes by +1.98 and −1.80 GPa, which is a bulk modulus of 94.5 GPa. Each 1% of volume changes a by 0.22%, b by 0.41% and c by 0.37%, and the angles too.", "The r²SCAN gap changes by +120 meV when squeezed and by −118 meV when stretched, so dE/d ln V is −5.95 eV and dE/dP is 63.0 meV per GPa.", "The gap stays direct, so the least direct gap has nearly the same slope."]}, "run_times": {"this_property": ["r²SCAN relaxation in a fixed cell, 7 runs (30 atoms, 96 k-points): from 22 s (3 steps) to 40 s (6 steps) on 16 vCPUs (AMD EPYC), summing to 3.6 min.", "r²SCAN single point with band energies, 3 runs (30 atoms, bands at 32 k-points): from 10 s (32 k-points) to 11 s (24 k-points) on 16 vCPUs (AMD EPYC), summing to 32 s.", "Together these used 67 vCPU-minutes."]}}